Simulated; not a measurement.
{"formula": "FeCrO2Br2", "space_group": "Pmm2", "property": "relaxed structure and formation energy", "method": {"name": "r²SCAN+U+rVV10 (U = 2.5 eV on Fe and 1 eV on Cr)", "program": "dft", "known_error": "On oxides and halides with a U in our tests, it missed measured formation enthalpies by 0.03 eV per atom and volumes by 2% on average. Its competing phases and elements may have used any of our builds. Put on one zero, their energies agreed within 0.13 meV per atom in nine of ten, but about one magnetic run in fifty ended in another state."}, "notes": ["The hull is built from a list of measured and predicted phases of these elements, in the same method. Most of those were relaxed by a learned potential and then loosely by DFT, which in a few left the potential's cell as it was.", "The energies of the metals with a U, and of O₂, F₂ and Cl₂, each have a shift that is fitted to measured formation enthalpies.", "A label such as O1 counts that element's sites, in the structure's order.", "Our list of phases has no other structure of this formula, so none was compared.", "In our tests on oxides, the gap in r²SCAN with a U missed measured ones by 0.5 eV on average, and was about as often too wide as too narrow.", "r²SCAN+U+rVV10 can choose the wrong magnetic order, or give one to a crystal that really has none."], "structure": {"cell": {"a": 3.342, "b": 3.839, "c": 8.292}, "sites": [["Fe", "1a", 0, 0, 0], ["Cr", "1d", 0.5, 0.5, 0.2043], ["O", "1b", 0, 0.5, 0.0593], ["O", "1c", 0.5, 0, 0.1507], ["Br", "1b", 0, 0.5, 0.4247], ["Br", "1c", 0.5, 0, 0.7726]], "relaxed_in": "r²SCAN+U+rVV10 (U = 2.5 eV on Fe and 1 eV on Cr)", "before_relaxation": {"source": "a calculated one from the Open Quantum Materials Database", "space_group": "Pmm2", "cell": {"a": 3.353, "b": 3.907, "c": 8.495}, "sites": [["Fe", "1a", 0, 0, 0], ["Cr", "1d", 0.5, 0.5, 0.2002], ["O", "1b", 0, 0.5, 0.0548], ["O", "1c", 0.5, 0, 0.1465], ["Br", "1b", 0, 0.5, 0.4186], ["Br", "1c", 0.5, 0, 0.7767]]}}, "values": {"formation_energy_eV_per_atom": -1.464, "energy_above_hull_meV_per_atom": 61, "band_gap_eV": 1.35, "gap_is_direct": false, "least_direct_gap_eV": 1.4, "density_g_per_cm3": 4.68, "volume_Å3_per_atom": 17.73, "magnetic_order": "ferrimagnetic", "kind_of_order_is_decided_in_this_method": true, "net_moment_μB_per_formula_unit": 3.0, "dimensions_of_bonding": 2, "is_polar": true, "nearest_neighbours_Å": {"Cr–O": 1.97, "Fe–O": 1.98, "Cr–Br": 2.48, "Fe–Br": 2.52}, "neighbours": {"Fe": "4 O (2 at 1.98 and 2 at 2.09 Å) and 2 Br at 2.52 Å [FeO₄Br₂ octahedron, angles 81 to 106°]", "Cr": "4 O (2 at 1.97 and 2 at 2.06 Å) and 2 Br at 2.48 Å [CrO₄Br₂ octahedron, angles 82 to 109°]", "O1": "2 Fe at 1.98 Å and 2 Cr at 2.06 Å", "O2": "2 Cr at 1.97 Å and 2 Fe at 2.09 Å", "Br1": "2 Cr at 2.48 Å (85° apart)", "Br2": "2 Fe at 2.52 Å (83° apart)"}, "shortest_distances_of_other_pairs_Å": {"Fe–Cr": 3.06, "Fe–Fe": 3.34, "Cr–Cr": 3.34}, "lowest_mixture_of_other_formulas": [{"formula": "FeBr3", "space_group": "R-3", "share_of_atoms": 0.444, "formation_energy_eV_per_atom": -0.658, "structure_is_from": "the Materials Project"}, {"formula": "Cr2O3", "space_group": "R-3c", "share_of_atoms": 0.417, "formation_energy_eV_per_atom": -2.386, "structure_is_from": "the Materials Project"}, {"formula": "Fe2O3", "space_group": "R-3c", "share_of_atoms": 0.139, "formation_energy_eV_per_atom": -1.715, "structure_is_from": "the Materials Project"}], "energy_above_that_mixture_meV_per_atom": 61}, "notes_on_the_results": {"notes": ["DFT reaches this structure both by itself and after a learned potential has taken the relaxation's first steps. No distortion of lower symmetry was looked for, except any that an order of spins or orbitals brings, so the crystal may be unstable against one.", "Through its 4 O and 2 Br, Fe shares edges with 2 Fe and 4 Cr, and corners with 2 Fe (Fe–O–Fe 151°). Through its 4 O and 2 Br, Cr shares edges with 4 Fe and 2 Cr, and corners with 2 Cr (Cr–O–Cr 154°).", "The strongest bonds, judged by their lengths, form layers, and the shortest contact between those is Br–Br at 3.85 Å.", "The formation energy is relative to Fe's fitted energy, Cr's fitted energy, O₂'s fitted energy and solid Br₂.", "Occupations of the d shells' natural orbitals, out of 1 for each spin, with U = 1 eV on Cr and 2.5 eV on Fe: Fe, majority 1.00 × 4, 0.99 and minority 0.32, 0.27, 0.12, 0.09, 0.08; Cr, majority 0.98 × 3, 0.35, 0.33 and minority 0.25, 0.23, 0.09 × 2, 0.08.", "The band gap runs from the top of the valence bands in the majority spin to the bottom of the conduction bands in the other. Its gap is called direct or indirect in the zone of the magnetic cell, which is twice as large as the crystal's primitive cell and folds its bands."]}, "run_times": {"relaxation_and_ground_state": ["The learned potential PET-OMat, first guess at the structure, which DFT may not use (6 atoms): 9 s on 4 vCPUs (AMD EPYC).", "r²SCAN+U+rVV10 single point, 15 runs: from 13 s (6 atoms, 60 k-points, light settings) to 42 s (24 atoms, 16 k-points, spin-polarised, light settings) on 4 vCPUs (Intel Xeon), summing to 5.5 min.", "r²SCAN+U+rVV10 single point (12 atoms, 192 k-points, spin-polarised): 17 s on 16 vCPUs (Intel Xeon).", "r²SCAN+U+rVV10 relaxation, 3 runs (6 atoms, spin-polarised): from 20 s (80 k-points, 2 steps) to 69 s (80 k-points, 8 steps) on 4 vCPUs (Intel Xeon), summing to 2.1 min.", "r²SCAN+U+rVV10 relaxation, 9 runs (spin-polarised): from 11 s (6 atoms, 336 k-points, 2 steps) to 42 s (24 atoms, 96 k-points, 2 steps) on 16 vCPUs, summing to 3.7 min.", "r²SCAN+U+rVV10 single point with band energies, 2 runs (12 atoms, 192 k-points, spin-polarised): 13 s (bands at 73 k-points) and 21 s (bands at 8 k-points) on 16 vCPUs.", "Together these used 1.7 vCPU-hours."]}}